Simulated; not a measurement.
{"formula": "Mn3O4F2", "space_group": "C2/m", "property": "band gap", "method": {"name": "HSE06, without phonons or spin–orbit coupling", "program": "dft", "known_error": "In our tests on 44 magnetic insulators of 3d metals, HSE06 missed the measured gap, mostly an edge of absorption, by 0.7 eV on average, and was usually too wide."}, "notes": ["The least direct gap is taken within one spin.", "HSE06's band edges were sought on its k-mesh, at points where the ground state's bands lie at or near their edges, and where its own levels pointed to a narrower gap. So a place that symmetry doesn't fix is usually taken from those bands, and is only rough.", "Coordinates of k are in the reciprocal axes of the conventional cell.", "The remaining notes are on the crystal's structure and ground state.", "r²SCAN+U can choose the wrong magnetic order, or give one to a crystal that really has none."], "values": {"band_gap_eV": 1.88, "gap_type": "indirect", "valence_top_at": "near k = (0, 0.51, 0.23)", "conduction_bottom_at": "Γ", "least_direct_gap_eV": 2.0, "least_direct_gap_at": "Γ", "sizes_of_the_largest_moments_within_atomic_spheres_μB": {"Mn": 3.37}}, "structure": {"cell": {"a": 6.67, "b": 6.202, "c": 8.919, "beta": 90.74}, "sites": [["Mn", "2a", 0, 0, 0], ["Mn", "2d", 0, 0.5, 0.5], ["Mn", "4i", 0.0091, 0, 0.6762], ["Mn", "4i", 0.4765, 0, 0.8341], ["O", "4g", 0, 0.3073, 0], ["O", "4i", 0.1905, 0, 0.8386], ["O", "8j", 0.0134, 0.3054, 0.3296], ["F", "4i", 0.1862, 0, 0.4866], ["F", "4i", 0.2314, 0, 0.1672]], "relaxed_in": "r²SCAN+U (U = 1.7 eV on Mn)", "starting_structure": "a calculated one from the Materials Project"}, "ground_state": {"method": "r²SCAN+U", "program": "dft", "energy_above_hull_meV_per_atom": 40, "band_gap_eV": 0.6, "magnetic_order": "ferrimagnetic"}, "notes_on_the_results": {"notes": ["Both edges belong to the majority spin."]}, "run_times": {"this_property": ["HSE06 single point with band energies (18 atoms, 48 k-points, bands at 8 k-points, spin-polarised): 33 s on 16 vCPUs (AMD EPYC)."]}}